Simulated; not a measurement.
{"material": "Au(111) on BiOCl(001) (matlockite structure)", "family": "metal films on oxides and halides", "design": {"metal": "Au(111)", "substrate": "BiOCl(001)"}, "interface": "Au(111) on BiOCl(001) (matlockite structure)", "metal_structure": "fcc", "model": "A clean film on a clean face, at 0 K. It is strained to a common cell with at least six of its atoms to a layer, and never to a smaller one or a multiple of that, even where the two lattices match, so it usually meets the face at many different sites. The work of adhesion is the work to part them, or twice the metal's surface energy if that is less. The contact angle follows from it by the Young–Dupré equation.", "method": "r²SCAN+rVV10 with PAW, in the DFT code. The learned potential PET-MAD searched for the face's reconstruction and the film's placing, and DFT relaxed the lowest that it found, with the ceramic's lower half held and the film's outer layers rigid. There is no dipole correction. Each material's crystal, the ceramic's surface energy and the metal's were calculated once beforehand, and aren't among this design's timed runs. The crystals are from the DFT code, and a surface energy whose method isn't given above is from the DFT code.", "check_against_measurements": {"summary": "The work of adhesion was compared with published wetting, mostly read at second hand (Harding 1970, Ogino 1973, Li 1992, Gladkikh 2015, and others). Nearly all is of liquid drops, whose works were divided by 0.78, the median ratio of the liquids' measured tensions to the calculated surface energies. On 46 pairs, changes were 0.73 J/m² off, against 0.84 for predicting none, but changes of substrate alone were no better than predicting none, and Fe, Co and Ni on silica came out about 1 J/m² too low. So the least change is supported only for a change of metal. A single contact angle, fitted to all pairs, does better, at 0.60. Pairs that reacted in the laboratory were left out, though some are allowed here, such as Ti on MgO. The angle was not scored, and the height and the barrier are unchecked. Three pairs that were found later, on Y₂O₃ and BaTiO₃, were missed by 0.4 to 0.6 J/m², and leave those figures nearly as they are. Only 16 of the listed crystals were compared, so the rest are unchecked, as are films of Sb, Bi and compounds.", "properties": {"work of adhesion": {"bar": "missed, with an error in a change of 0.73 J/m² where at most 0.45 was allowed, and 73% of signs right where 80% were needed", "least_change_taken_as_resolved": "0.8 J/m²"}}, "failed": {"a work of adhesion's change between two substrates": "an error in a change of 0.68 J/m², against a bar of 0.45 and 0.60 for predicting no change"}}, "warnings": ["A barrier below about 1 eV may be no barrier at all, since r²SCAN's Fermi level stops near its own conduction edge, which lies up to 0.8 eV below HSE06's.", "There is no spin–orbit coupling, which weakens the bonds of metallic bismuth, and lowers the conduction edge of a compound of lead or bismuth."], "work_of_adhesion_J_per_m2": 0.41, "work_to_part_J_per_m2": 0.41, "work_to_part_before_sides_relax_J_per_m2": 0.41, "work_to_part_by_PET_MAD_J_per_m2": 0.09, "given_back_as_sides_relax_J_per_m2": {"film": 0.0, "ceramic": 0.0}, "contact_angle_degrees": 132, "metal_surface_energy_J_per_m2": 1.22, "ceramic_surface_energy_mean_of_both_faces_J_per_m2": 0.21, "first_layer_above_highest_ceramic_atom_angstrom": 2.99, "first_layer_to_nearest_ceramic_atom": {"Au–Cl": {"least_angstrom": 3.05, "mean_angstrom": 3.4, "film_atoms": 12, "film_atoms_near_the_least": 7, "near_means_within_angstrom": 0.35}, "Au–Bi": {"least_angstrom": 4.35, "mean_angstrom": 4.61, "film_atoms": 12, "film_atoms_near_the_least": 9, "near_means_within_angstrom": 0.35}, "Au–O": {"least_angstrom": 5.61, "mean_angstrom": 5.71, "film_atoms": 12, "film_atoms_near_the_least": 12, "near_means_within_angstrom": 0.35}}, "in_the_top_angstrom_of_a_cell_of_the_bare_face": "1 Cl", "area_angstrom2": 90.6, "film_principal_strains": [0.0541, -0.0156], "angle_as_laid_between_film_shortest_in_plane_bond_and_face_shortest_repeat_degrees": 0.0, "k_mesh": [3, 3, 1], "electron_barrier_with_HSE06_edges_eV": 0.27, "ceramic_HSE06_gap_on_its_mesh_eV": 3.64, "barrier_range_over_the_middle_atoms_eV": 0.06, "barrier_definition": "The bulk's HSE06 conduction edge, lined up on the electrostatic potential at the slab's middle atoms, less the slab's r²SCAN+rVV10 Fermi level. The range is the span of those atoms' line-ups. That span is between single sites of a thin, relaxed slab, and isn't the mean's error. In 173 test designs the innermost atoms alone moved the mean by at most about 0.25 eV.", "crystals": ["BiOCl is indexed in P4/nmm, with a = 3.887 Å, c = 7.375 Å, as DFT relaxed it. It started from the Crystallography Open Database's entry 4509949, which PET-MAD relaxed first."], "structure_relaxed_by_PET_MAD": {"cell_angstrom": [[3.887, 7.774, 0.0], [-7.774, 7.774, 0.0], [0.0, 0.0, 33.9]], "elements": ["Cl", "Cl", "Cl", "Cl", "Cl", "Cl", "Bi", "Bi", "Bi", "Bi", "Bi", "Bi", "O", "O", "O", "O", "O", "O", "O", "O", "O", "O", "O", "O", "Bi", "Bi", "Bi", "Bi", "Bi", "Bi", "Cl", "Cl", "Cl", "Cl", "Cl", "Cl", "Cl", "Cl", "Cl", "Cl", "Cl", "Cl", "Bi", "Bi", "Bi", "Bi", "Bi", "Bi", "O", "O", "O", "O", "O", "O", "O", "O", "O", "O", "O", "O", "Bi", "Bi", "Bi", "Bi", "Bi", "Bi", "Cl", "Cl", "Cl", "Cl", "Cl", "Cl", "Au", "Au", "Au", "Au", "Au", "Au", "Au", "Au", "Au", "Au", "Au", "Au", "Au", "Au", "Au", "Au", "Au", "Au", "Au", "Au", "Au", "Au", "Au", "Au", "Au", "Au", "Au", "Au", "Au", "Au", "Au", "Au", "Au", "Au", "Au", "Au", "Au", "Au", "Au", "Au", "Au", "Au", "Au", "Au", "Au", "Au", "Au", "Au"], "positions_angstrom": [[-1.946, 3.884, 5.5], [-1.946, 7.771, 5.5], [-1.946, 11.658, 5.5], [-5.833, 7.771, 5.5], [1.941, 3.884, 5.5], [1.941, 7.771, 5.5], [-3.888, 5.828, 6.869], [-3.888, 9.715, 6.869], [-3.888, 13.602, 6.869], [-0.002, 1.941, 6.869], [-0.002, 5.828, 6.869], [-0.002, 9.715, 6.869], [-0.002, 11.658, 8.122], [-3.888, 7.771, 8.122], [-3.888, 11.658, 8.122], [3.885, 7.771, 8.122], [-0.002, 3.884, 8.122], [-0.002, 7.771, 8.122], [-1.945, 5.828, 8.122], [-1.945, 9.715, 8.122], [-1.945, 13.602, 8.122], [-5.832, 9.715, 8.122], [1.942, 5.828, 8.122], [1.942, 9.715, 8.122], [-1.946, 3.884, 9.376], [-1.946, 7.771, 9.376], [-1.946, 11.658, 9.376], [-5.833, 7.771, 9.376], [1.941, 3.884, 9.376], [1.941, 7.771, 9.376], [-3.887, 5.83, 10.712], [-3.887, 9.717, 10.712], [-3.887, 13.604, 10.712], [0.0, 1.943, 10.712], [0.0, 5.83, 10.712], [0.0, 9.717, 10.712], [-1.943, 3.876, 13.048], [-1.944, 7.763, 13.048], [-1.943, 11.652, 13.048], [-5.83, 7.763, 13.049], [1.944, 3.876, 13.048], [1.944, 7.764, 13.048], [-3.892, 5.817, 14.359], [-3.891, 9.704, 14.359], [-3.89, 13.59, 14.358], [-0.004, 1.932, 14.358], [-0.003, 5.819, 14.356], [-0.002, 9.706, 14.36], [-0.0, 11.65, 15.638], [-3.886, 7.763, 15.64], [-3.887, 11.649, 15.637], [3.886, 7.762, 15.64], [0.001, 3.876, 15.636], [0.0, 7.763, 15.638], [-1.942, 5.818, 15.637], [-1.943, 9.706, 15.639], [-1.944, 13.594, 15.64], [-5.83, 9.704, 15.639], [1.943, 5.819, 15.638], [1.943, 9.705, 15.639], [-1.942, 3.878, 16.875], [-1.945, 7.761, 16.866], [-1.944, 11.647, 16.876], [-5.834, 7.76, 16.871], [1.942, 3.876, 16.871], [1.946, 7.76, 16.869], [-3.875, 5.81, 18.314], [-3.872, 9.712, 18.314], [-3.89, 13.589, 18.313], [-0.002, 1.932, 18.313], [0.002, 5.801, 18.312], [-0.007, 9.717, 18.317], [-2.35, 17.943, 21.32], [-0.747, 15.346, 21.321], [0.895, 12.743, 21.305], [-5.272, 17.942, 21.313], [-3.638, 15.346, 21.313], [-2.027, 12.747, 21.32], [-0.417, 10.17, 21.3], [-6.544, 15.341, 21.327], [-1.062, 20.524, 21.308], [0.565, 17.943, 21.3], [2.176, 15.341, 21.331], [-3.975, 20.526, 21.308], [-2.53, 19.625, 23.682], [-0.907, 17.028, 23.689], [0.709, 14.435, 23.693], [-5.441, 19.627, 23.679], [-3.825, 17.027, 23.692], [-2.204, 14.435, 23.694], [-0.58, 11.842, 23.683], [-6.742, 17.033, 23.684], [-5.115, 14.436, 23.694], [-3.502, 11.84, 23.684], [2.005, 17.035, 23.679], [-4.146, 22.215, 23.696], [-2.688, 21.315, 26.033], [-1.069, 18.724, 26.033], [0.551, 16.133, 26.033], [2.17, 13.542, 26.033], [-3.984, 18.724, 26.033], [-2.364, 16.133, 26.033], [-0.745, 13.542, 26.033], [0.875, 10.95, 26.033], [-5.28, 16.133, 26.033], [-3.66, 13.542, 26.033], [-2.04, 10.95, 26.033], [-0.421, 8.359, 26.033], [-2.472, 17.86, 28.4], [-0.853, 15.269, 28.4], [0.767, 12.678, 28.4], [-5.387, 17.86, 28.4], [-3.768, 15.269, 28.4], [-2.148, 12.678, 28.4], [-0.529, 10.087, 28.4], [-6.683, 15.269, 28.4], [-1.177, 20.452, 28.4], [0.443, 17.86, 28.4], [2.062, 15.269, 28.4], [-4.092, 20.452, 28.4]]}, "structure_relaxed_by_DFT": {"cell_angstrom": [[3.887, 7.774, 0.0], [-7.774, 7.774, 0.0], [0.0, 0.0, 33.9]], "elements": ["Cl", "Cl", "Cl", "Cl", "Cl", "Cl", "Bi", "Bi", "Bi", "Bi", "Bi", "Bi", "O", "O", "O", "O", "O", "O", "O", "O", "O", "O", "O", "O", "Bi", "Bi", "Bi", "Bi", "Bi", "Bi", "Cl", "Cl", "Cl", "Cl", "Cl", "Cl", "Cl", "Cl", "Cl", "Cl", "Cl", "Cl", "Bi", "Bi", "Bi", "Bi", "Bi", "Bi", "O", "O", "O", "O", "O", "O", "O", "O", "O", "O", "O", "O", "Bi", "Bi", "Bi", "Bi", "Bi", "Bi", "Cl", "Cl", "Cl", "Cl", "Cl", "Cl", "Au", "Au", "Au", "Au", "Au", "Au", "Au", "Au", "Au", "Au", "Au", "Au", "Au", "Au", "Au", "Au", "Au", "Au", "Au", "Au", "Au", "Au", "Au", "Au", "Au", "Au", "Au", "Au", "Au", "Au", "Au", "Au", "Au", "Au", "Au", "Au", "Au", "Au", "Au", "Au", "Au", "Au", "Au", "Au", "Au", "Au", "Au", "Au"], "positions_angstrom": [[-1.946, 3.884, 5.5], [-1.946, 7.771, 5.5], [-1.946, 11.658, 5.5], [-5.833, 7.771, 5.5], [1.941, 3.884, 5.5], [1.941, 7.771, 5.5], [-3.888, 5.828, 6.869], [-3.888, 9.715, 6.869], [-3.888, 13.602, 6.869], [-0.002, 1.941, 6.869], [-0.002, 5.828, 6.869], [-0.002, 9.715, 6.869], [-0.002, 11.658, 8.122], [-3.888, 7.771, 8.122], [-3.888, 11.658, 8.122], [3.885, 7.771, 8.122], [-0.002, 3.884, 8.122], [-0.002, 7.771, 8.122], [-1.945, 5.828, 8.122], [-1.945, 9.715, 8.122], [-1.945, 13.602, 8.122], [-5.832, 9.715, 8.122], [1.942, 5.828, 8.122], [1.942, 9.715, 8.122], [-1.946, 3.884, 9.376], [-1.946, 7.771, 9.376], [-1.946, 11.658, 9.376], [-5.833, 7.771, 9.376], [1.941, 3.884, 9.376], [1.941, 7.771, 9.376], [-3.887, 5.83, 10.712], [-3.887, 9.717, 10.712], [-3.887, 13.604, 10.712], [0.0, 1.943, 10.712], [0.0, 5.83, 10.712], [0.0, 9.717, 10.712], [-1.943, 3.887, 12.93], [-1.943, 7.774, 12.929], [-1.944, 11.662, 12.93], [-5.83, 7.774, 12.93], [1.944, 3.887, 12.93], [1.944, 7.774, 12.93], [-3.886, 5.831, 14.26], [-3.886, 9.718, 14.26], [-3.887, 13.604, 14.259], [0.0, 1.945, 14.26], [0.0, 5.833, 14.26], [0.0, 9.717, 14.261], [0.0, 11.661, 15.514], [-3.886, 7.775, 15.519], [-3.887, 11.661, 15.514], [3.887, 7.774, 15.518], [0.001, 3.888, 15.514], [-0.0, 7.774, 15.519], [-1.942, 5.831, 15.515], [-1.943, 9.718, 15.516], [-1.943, 13.607, 15.515], [-5.829, 9.716, 15.517], [1.943, 5.832, 15.516], [1.943, 9.717, 15.516], [-1.943, 3.889, 16.765], [-1.945, 7.774, 16.767], [-1.943, 11.662, 16.765], [-5.832, 7.773, 16.765], [1.943, 3.889, 16.765], [1.947, 7.774, 16.766], [-3.879, 5.824, 18.112], [-3.877, 9.726, 18.117], [-3.892, 13.603, 18.11], [-0.001, 1.946, 18.114], [-0.001, 5.818, 18.116], [-0.008, 9.729, 18.118], [-2.356, 17.931, 21.116], [-0.759, 15.331, 21.114], [0.901, 12.733, 21.108], [-5.293, 17.935, 21.114], [-3.644, 15.332, 21.12], [-2.029, 12.734, 21.111], [-0.432, 10.155, 21.111], [-6.546, 15.336, 21.112], [-1.075, 20.51, 21.111], [0.559, 17.926, 21.113], [2.167, 15.335, 21.107], [-3.974, 20.509, 21.111], [-2.53, 19.625, 23.429], [-0.911, 17.03, 23.431], [0.711, 14.439, 23.427], [-5.44, 19.628, 23.429], [-3.828, 17.033, 23.431], [-2.203, 14.434, 23.433], [-0.581, 11.848, 23.428], [-6.742, 17.033, 23.429], [-5.117, 14.439, 23.432], [-3.501, 11.846, 23.428], [2.004, 17.031, 23.427], [-4.147, 22.219, 23.425], [-2.684, 21.32, 25.722], [-1.064, 18.728, 25.722], [0.555, 16.137, 25.722], [2.174, 13.546, 25.722], [-3.98, 18.728, 25.722], [-2.36, 16.137, 25.722], [-0.741, 13.546, 25.722], [0.879, 10.955, 25.722], [-5.275, 16.137, 25.722], [-3.656, 13.546, 25.722], [-2.036, 10.955, 25.722], [-0.417, 8.364, 25.722], [-2.468, 17.865, 28.09], [-0.849, 15.273, 28.09], [0.771, 12.682, 28.09], [-5.383, 17.865, 28.09], [-3.764, 15.273, 28.09], [-2.144, 12.682, 28.09], [-0.525, 10.091, 28.09], [-6.679, 15.273, 28.09], [-1.172, 20.456, 28.09], [0.447, 17.865, 28.09], [2.066, 15.273, 28.09], [-4.088, 20.456, 28.09]]}, "run_times": ["search of a film's placings with PET-MAD (120 atoms): 56 s on 16 vCPUs (Intel Xeon).", "r²SCAN+rVV10 relaxation of a slab, 5 runs (48 to 120 atoms): 79 to 264 s each on 16 vCPUs (AMD EPYC, Intel Xeon).", "r²SCAN+rVV10 relaxation of a joined cell (120 atoms): 670 s on 16 vCPUs (AMD EPYC).", "r²SCAN+rVV10 relaxation of a bare slab, 2 runs (72 atoms): 65 to 99 s each on 16 vCPUs (AMD EPYC, Intel Xeon).", "r²SCAN+rVV10 relaxation of a bare film in the DFT code, 2 runs (48 atoms): 129 to 133 s each on 16 vCPUs (AMD EPYC).", "r²SCAN+rVV10 single point of a crystal (6 atoms): 7 s on 16 vCPUs (AMD EPYC).", "HSE06 single point of a crystal (6 atoms): 16 s on 16 vCPUs (AMD EPYC).", "r²SCAN+rVV10 single point of a joined cell (120 atoms): 108 s on 16 vCPUs (AMD EPYC)."]}